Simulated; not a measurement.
{"formula": "CaLa4Y3S8", "space_group": "R-3m", "property": "optical response and colour of a metal", "method": {"name": "r²SCAN", "program": "dft", "known_error": "In our tests on 21 metals, its reflectance near 633 nm missed the measured one by 4 percentage points in the median, but by 19 to 28 in copper, TiN and AuAl₂, and in an earlier test by 38 in VN."}, "notes": ["The spectrum is that of independent particles, without local fields or spin–orbit coupling. The free electrons' damping isn't calculated, but taken as 0.1 eV. The transitions between bands are smeared by 0.1 eV, and their lifetimes, which would smooth peaks and dips, are left out.", "A reflectance is a flat surface's at normal incidence, and the colour is that of its mirror reflection in daylight. They and ε are means over polarisations. The film is free-standing and has that mean ε, and the sunlight is AM1.5G. The sphere is far smaller than the wavelength, and a value for a range is a mean over photon energy.", "r²SCAN misplaces the f levels of La, so the transitions from or to them are unreliable.", "The lowest plasmon is taken as the first energy at which ε₁ rises through zero with an ε₂ under 2, or under 5 if that zero is sharp. The strongest peak of energy loss can lie far higher."], "values": {"unscreened_plasma_energy_of_free_electrons_eV": 4.55, "polarisation_of_plasmon_and_onset": "along c", "lowest_plasmon_eV": 2.33, "interband_onset_eV": null, "width_of_clear_window_above_plasmon_eV": 0.0, "reflectance_percent": {"450 nm": 21, "550 nm": 33, "633 nm": 60, "650 nm": 65}, "permittivity_at_633_nm": {"ε1": -2.8, "ε2": 2.1}, "interband_ε2": {"0.5 eV": 40, "0.75 eV": 9.7, "1 eV": 4.0, "1.25 eV": 2.3, "1.5 eV": 1.7, "2 eV": 1.9, "3 eV": 1.4, "5 eV": 4.1}, "plasmonic_quality_−ε1/ε2_at_633_nm": 1.4, "colour_CIELAB": {"L*": 67, "a*": 12, "b*": 25, "C*": 28}, "sunlight_absorbed_by_an_opaque_piece_percent": 36, "daylight_through_a_10_nm_film_percent": 74, "width_of_hyperbolic_range_eV": 0.0, "absorption_of_a_small_sphere_in_water_um2_per_um3": {"400 to 700 nm": 49, "700 to 1350 nm": 9.6}, "mean_interband_ε2_from_800_to_2500_nm": 7.8}, "structure": {"cell": {"a": 8.042, "c": 20.081}, "sites": [["Ca", "3a", 0, 0, 0], ["La", "3b", 0, 0, 0.5], ["La", "9d", 0.5, 0, 0.5], ["Y", "9e", 0.5, 0, 0], ["S", "6c", 0, 0, 0.2569], ["S", "18h", 0.1657, 0.8343, 0.5901]], "relaxed_in": "r²SCAN", "starting_structure": "a calculated one from the Alexandria database"}, "ground_state": {"method": "r²SCAN", "program": "dft", "energy_above_hull_meV_per_atom": 16, "magnetic_order": "none"}, "notes_on_the_results": {"notes": ["The free electrons' plasma energy is 4.55 eV (4.5 across c and 4.6 along c). The plasmon is given for light polarised along c, since no other principal axis has a lower one. With the transitions between bands, the lowest plasmon lies at 2.33 eV, where that polarisation's ε₁ rises through zero and ε₂, with the free electrons' part, is 1.9. By axis, the lowest plasmons are: 2.84 eV across c and 2.33 eV along c.", "Up to 8 eV, the mean ε₂ of the transitions between bands has local peaks of 2.7 at 2.4 eV and 7.7 at 6.4 eV. For light polarised along c, the ε₂ of the transitions between bands is already over 1 at 0.3 eV, the lowest energy that is looked at, so no onset is given. But it falls under 1 higher up. Counting only energies below 5 eV, it stays there longest from 3.28 eV, and that stretch ends at 3.67 eV. It is over 1 at the plasmon, so no clear window, in which it would stay under 1, opens there.", "At 633 nm, by axis, ε is −2.6 + 2.4i across c and −3.2 + 1.3i along c. Depending on the polarisation, it reflects 54% across c and 72% along c, a contrast of 18 points.", "Between 0.5 and 5 eV, a small sphere of it in water absorbs with its most prominent peak at 1.92 eV, where its cross-section for each volume is 107 μm² per μm³ and ε is −3.6 + 1.3i for the polarisation that absorbs most. The sphere's plasmon needs ε₁ near −3.5 and a small ε₂.", "From 2.33 eV to 2.84 eV, ε₁ is negative for one polarisation and positive for another. But to count as hyperbolic it has to be larger in size than ε₂ in both, and no such range is 0.05 eV wide. Within that stretch it comes nearest at 2.66 eV, where ε is −0.57 + 2.4i across c and 0.51 + 2.1i along c."]}, "run_times": {"this_property": ["r²SCAN single point with independent-particle optics (16 atoms, 196 k-points, 243 bands, k·p interpolation between the k-points): 4.2 min on 4 vCPUs (AMD EPYC)."]}}